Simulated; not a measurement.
{"formula": "Mg2Ag2Sn", "space_group": "P4/mbm", "property": "optical response and colour of a metal", "method": {"name": "r²SCAN", "program": "dft", "known_error": "In our tests on 21 metals, its reflectance near 633 nm missed the measured one by 4 percentage points in the median, but by 19 to 28 in copper, TiN and AuAl₂, and in an earlier test by 38 in VN."}, "notes": ["The spectrum is that of independent particles, without local fields or spin–orbit coupling. The free electrons' damping isn't calculated, but taken as 0.1 eV. The transitions between bands are smeared by 0.1 eV, and their lifetimes, which would smooth peaks and dips, are left out.", "A reflectance is a flat surface's at normal incidence, and the colour is that of its mirror reflection in daylight. They and ε are means over polarisations. The film is free-standing and has that mean ε, and the sunlight is AM1.5G. The sphere is far smaller than the wavelength, and a value for a range is a mean over photon energy.", "r²SCAN puts the filled d bands of Ag too high, so any transitions from them begin too low, in a true metal by some tenths of an eV.", "The lowest plasmon is taken as the first energy at which ε₁ rises through zero with an ε₂ under 2, or under 5 if that zero is sharp. The strongest peak of energy loss can lie far higher. Over 8 eV ε₁ often grazes zero, so the plasmon can be many eV wide, and another zero could have counted. Its energy hasn't been tested against measurement."], "structure": {"cell": {"a": 7.802, "c": 3.28}, "sites": [["Mg", "4g", 0.1661, 0.6661, 0], ["Ag", "4h", 0.3705, 0.8705, 0.5], ["Sn", "2b", 0, 0, 0.5]], "relaxed_in": "r²SCAN", "starting_structure": "a calculated one from the Alexandria database"}, "values": {"unscreened_plasma_energy_of_free_electrons_eV": 6.56, "least_unscreened_plasma_energy_over_polarisations_eV": 6.16, "polarisation_of_plasmon_and_onset": "along c", "lowest_plasmon_eV": 9.45, "interband_onset_eV": null, "reflectance_percent": {"450 nm": 79, "550 nm": 81, "633 nm": 84, "650 nm": 84}, "permittivity_at_633_nm": {"ε1": -29, "ε2": 17}, "interband_ε2": {"0.5 eV": 92, "0.75 eV": 94, "1 eV": 50, "1.25 eV": 45, "1.5 eV": 36, "2 eV": 15, "3 eV": 6.8, "5 eV": 2.2}, "plasmonic_quality_−ε1/ε2_at_633_nm": 1.7, "colour_CIELAB": {"L*": 92, "a*": 1, "b*": 2, "C*": 2}, "sunlight_absorbed_by_an_opaque_piece_percent": 18, "daylight_through_a_10_nm_film_percent": 21, "width_of_hyperbolic_range_eV": 0.0, "absorption_of_a_small_sphere_in_water_um2_per_um3": {"400 to 700 nm": 9.2, "700 to 1350 nm": 1.9}, "mean_interband_ε2_from_800_to_2500_nm": 63}, "ground_state": {"method": "r²SCAN", "program": "dft", "energy_above_hull_meV_per_atom": 77, "magnetic_order": "none"}, "notes_on_the_results": {"notes": ["The free electrons' plasma energy is 6.56 eV (6.2 across c and 7.3 along c). The plasmon is given for light polarised along c, where the crystal conducts best. With the transitions between bands, the lowest plasmon lies at 9.45 eV, where that polarisation's ε₁ rises through zero and ε₂, with the free electrons' part, is 1.2.", "For light polarised along c, the ε₂ of the transitions between bands is already over 1 at 0.3 eV, the lowest energy that is looked at, so no onset is given. A clear window, in which it stays under 1 just above the plasmon, is looked for only where the plasmon lies under 5 eV.", "The absorption of a small sphere of it in water has no strong, clear peak between 0.5 and 5 eV, but rises to 242 μm² per μm³ by 5 eV. The sphere's plasmon needs ε₁ near −3.5 and a small ε₂."]}, "run_times": {"this_property": ["r²SCAN single point with independent-particle optics (10 atoms, 288 k-points, 144-point k-mesh for the optics, 133 bands, k·p interpolation between the k-points): 65 s on 4 vCPUs (AMD EPYC)."]}}